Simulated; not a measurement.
{"formula": "CuInHfS3", "space_group": "Cmcm", "property": "infrared spectrum", "method": {"name": "r²SCAN, from the harmonic vibrations at Γ and the Born charges", "program": "dft", "known_error": "In our tests of r²SCAN on 200 measured infrared and Raman lines of 41 crystals, half of the frequencies were within 1.6% and nine in ten within 7%, soft ones worst, but no intensity was compared with a measurement."}, "notes": ["By symmetry, the optical modes are 5Ag + 4B1g + B2g + 5B3g, seen in Raman spectra alone; 6B1u + 6B2u + 4B3u, seen in infrared spectra alone; and 2Au, seen in neither.", "Only a few kinds of bond are examined in naming a mode's motion, so it may also stretch others.", "The lines are at their harmonic, transverse frequencies. Stability away from Γ wasn't calculated. Intensities are areas, averaged over directions and for a mole of the formula as it's written. A relative one has the largest as 100, and is null where symmetry forbids the line. Brackets give the direction of the field that is absorbed. Only the main shares of the kinetic energy are given.", "The values leave out spin–orbit coupling.", "The remaining notes are on the crystal's structure and ground state.", "r²SCAN puts Cu's and Ag's filled d levels too high, so such a compound's gap is typically 0.6 to 1.1 eV too narrow, and can close."], "caution": "Some of these results are doubtful; see the notes after them.", "values": {"infrared_active_lines": 16, "strongest_line_cm-1": 144, "its_intensity_km_per_mol": 1147, "total_intensity_km_per_mol": 3284, "highest_polar_longitudinal_frequency_cm-1": 323, "lines": [{"frequency_cm-1": 18, "symmetry": "B1u (∥ c)", "relative_intensity": 3, "raman_active": false, "kinetic_energy": "In 74%, Hf 17%"}, {"frequency_cm-1": 25, "symmetry": "B1g", "relative_intensity": null, "raman_active": true, "kinetic_energy": "In 99%"}, {"frequency_cm-1": 28, "symmetry": "B3u (∥ a)", "relative_intensity": 3, "raman_active": false, "kinetic_energy": "In 72%, Hf 21%"}, {"frequency_cm-1": 45, "symmetry": "Ag", "relative_intensity": null, "raman_active": true, "kinetic_energy": "In 92%"}, {"frequency_cm-1": 48, "symmetry": "B3g", "relative_intensity": null, "raman_active": true, "kinetic_energy": "In 100%"}, {"frequency_cm-1": 56, "symmetry": "Au", "relative_intensity": null, "raman_active": false, "kinetic_energy": "Hf 88%"}, {"frequency_cm-1": 56, "symmetry": "B2u (∥ b)", "relative_intensity": 20, "raman_active": false, "kinetic_energy": "In 72%"}, {"frequency_cm-1": 69, "symmetry": "B1u (∥ c)", "relative_intensity": 8, "raman_active": false, "kinetic_energy": "Hf 73%, S 26%"}, {"frequency_cm-1": 74, "symmetry": "B3u (∥ a)", "relative_intensity": 5, "raman_active": false, "kinetic_energy": "Cu 71%, Hf 18%"}, {"frequency_cm-1": 80, "symmetry": "B1g", "relative_intensity": null, "raman_active": true, "kinetic_energy": "Cu 86%"}, {"frequency_cm-1": 86, "symmetry": "Ag", "relative_intensity": null, "raman_active": true, "kinetic_energy": "Cu 67%, S 25%"}, {"frequency_cm-1": 89, "symmetry": "B1u (∥ c)", "relative_intensity": 31, "raman_active": false, "kinetic_energy": "Cu 40%, Hf 38%, S 22%"}, {"frequency_cm-1": 102, "symmetry": "B2u (∥ b)", "relative_intensity": 0, "raman_active": false, "kinetic_energy": "Cu 58%, Hf 25%, S 16%"}, {"frequency_cm-1": 117, "symmetry": "B3g", "relative_intensity": null, "raman_active": true, "kinetic_energy": "Cu 75%, S 25%"}, {"frequency_cm-1": 133, "symmetry": "B2u (∥ b)", "relative_intensity": 0, "raman_active": false, "kinetic_energy": "Hf 91%"}, {"frequency_cm-1": 144, "symmetry": "B3u (∥ a)", "relative_intensity": 100, "raman_active": false, "kinetic_energy": "S 75%, Hf 21%"}, {"frequency_cm-1": 151, "symmetry": "Au", "relative_intensity": null, "raman_active": false, "kinetic_energy": "S 88%"}, {"frequency_cm-1": 206, "symmetry": "B1u (∥ c)", "relative_intensity": 67, "raman_active": false, "kinetic_energy": "S 62%, Cu 27%"}, {"frequency_cm-1": 223, "symmetry": "B1g", "relative_intensity": null, "raman_active": true, "kinetic_energy": "S 96%"}, {"frequency_cm-1": 232, "symmetry": "B2g", "relative_intensity": null, "raman_active": true, "kinetic_energy": "S 100%"}, {"frequency_cm-1": 236, "symmetry": "Ag", "relative_intensity": null, "raman_active": true, "kinetic_energy": "S 74%, Cu 26%", "motion": "stretches Cu–S"}, {"frequency_cm-1": 248, "symmetry": "B1u (∥ c)", "relative_intensity": 4, "raman_active": false, "kinetic_energy": "S 79%, Hf 20%"}, {"frequency_cm-1": 248, "symmetry": "B3u (∥ a)", "relative_intensity": 0, "raman_active": false, "kinetic_energy": "S 88%", "motion": "stretches Cu–S"}, {"frequency_cm-1": 250, "symmetry": "B1g", "relative_intensity": null, "raman_active": true, "kinetic_energy": "S 91%", "motion": "stretches Cu–S"}, {"frequency_cm-1": 251, "symmetry": "B2u (∥ b)", "relative_intensity": 33, "raman_active": false, "kinetic_energy": "S 72%, Hf 25%"}, {"frequency_cm-1": 253, "symmetry": "B3g", "relative_intensity": null, "raman_active": true, "kinetic_energy": "S 90%"}, {"frequency_cm-1": 262, "symmetry": "B2u (∥ b)", "relative_intensity": 1, "raman_active": false, "kinetic_energy": "S 81%", "motion": "stretches Cu–S"}, {"frequency_cm-1": 273, "symmetry": "Ag", "relative_intensity": null, "raman_active": true, "kinetic_energy": "S 100%"}, {"frequency_cm-1": 296, "symmetry": "B2u (∥ b)", "relative_intensity": 7, "raman_active": false, "kinetic_energy": "S 92%", "motion": "stretches Cu–S"}, {"frequency_cm-1": 301, "symmetry": "B3g", "relative_intensity": null, "raman_active": true, "kinetic_energy": "S 86%", "motion": "stretches Cu–S"}, {"frequency_cm-1": 315, "symmetry": "B1u (∥ c)", "relative_intensity": 4, "raman_active": false, "kinetic_energy": "S 84%", "motion": "stretches Cu–S"}, {"frequency_cm-1": 321, "symmetry": "Ag", "relative_intensity": null, "raman_active": true, "kinetic_energy": "S 99%"}, {"frequency_cm-1": 347, "symmetry": "B3g", "relative_intensity": null, "raman_active": true, "kinetic_energy": "S 99%"}]}, "structure": {"cell": {"a": 3.681, "b": 14.044, "c": 9.741}, "sites": [["Cu", "4c", 0, 0.4585, 0.25], ["In", "4c", 0, 0.7368, 0.25], ["Hf", "4a", 0, 0, 0], ["S", "4c", 0, 0.0606, 0.25], ["S", "8f", 0, 0.377, 0.0483]], "relaxed_in": "r²SCAN", "starting_structure": "a calculated one from the Alexandria database"}, "ground_state": {"method": "r²SCAN", "program": "dft", "energy_above_hull_meV_per_atom": 41, "magnetic_order": "none"}, "notes_on_the_results": {"notes": ["The Born charges, as means over directions and each element's atoms, are 0.05 for Cu, 2.64 for In, 5.82 for Hf and −2.84 for S. A line's dipole needn't follow from the mean Born charges, since their principal values run from −0.24 to 0.29 for Cu, from 2.14 to 3.60 for In, from 3.26 to 7.27 for Hf and from −4.72 to −1.69 for S.", "The lowest vibration at Γ, at 18 cm⁻¹, is too near zero to tell whether the crystal would distort."]}, "run_times": {"this_property": ["r²SCAN DFPT Γ-point phonons, permittivity and Born charges with their ground state (12 atoms, 120 k-points, further k-points of its own for the field's response): 78 s on 16 vCPUs (AMD EPYC).", "r²SCAN DFPT Γ-point phonons with their ground state (12 atoms, 432 k-points): 2.0 min on 16 vCPUs (AMD EPYC).", "Together these used 53 vCPU-minutes."]}}